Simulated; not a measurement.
{"material": "amorphous SiO₂/largely crystalline HfO₂ with an oxide layer of 75% Bi and 25% La", "family": "dipole layers between amorphous silica and largely crystalline hafnia", "design": {"dopant": "La", "codopant": "Bi", "share": 75}, "added_cations_1e14_per_cm2": {"Bi": 5.44, "La": 1.81}, "method": "Learned potentials made this structure. NEP89 quenched the two films, and PET-MAD relaxed them, and then, with every mass set to 25 u, melted the middle of the stack at 5000 K, held it at 3200 K for 4.5 ps, cooled it to 1400 K in 9 ps and then to 100 K, and relaxed it. r²SCAN at 500 eV (PAW, Γ point, dipole correction) then relaxed it for up to 12 steps, towards 0.12 eV/Å. Atoms tagged 0 stayed where the potentials put them, and those tagged 2 moved as one body. The undoped stacks' and crystalline oxides' values were calculated beforehand in the DFT code, with the same PAW files. A threshold shift is the vacuum step of a blank, which is the same stack with a layer of HfO₂, less this stack's.", "check_against_measurements": "This method missed its check: for six elements, differences between mean shifts were 0.32 V off, where 0.25 was allowed and predicting no change gives 0.44. That supports a large change's direction, and not its size. The other quantities are unchecked. No measured shift was compared for Bi.", "limits": "There is no silicon channel, gate metal or fixed charge, and the layer was put at the interface by hand. The potentials have no explicit long-range electrostatics. PET-MAD's energies favour large dipoles more than r²SCAN's do, so it probably exaggerates differences between layers. The slab's free faces can set its gap. The melt's height is fixed by an assumed volume for each oxide, which the added thickness mostly repeats.", "note": "This is one small glass. Its step scatters from glass to glass by 0.6 to 1.2 V, depending on the layer, so only the mean of many is a prediction. A state's shares are as the DFT code divides it among the atoms, and another division would give other shares.", "zero_of_the_shifts": "The blank only adds HfO₂ to HfO₂, which should shift nothing, yet its vacuum step lies 0.26 ± 0.05 V from that of the stack with no layer, for an unknown cause. So the zero of these shifts is unsure by about that much, and those from the blank were mostly more negative than the measured ones.", "threshold_shift_of_all_cells_V": {"mean": -0.705, "standard_error": 0.06, "cells": 126, "mean_from_the_stack_with_no_layer": -0.448}, "r2SCAN": {"vacuum_step_hafnia_less_silica_eV": -0.356, "slab_gap_eV": 3.45, "highest_filled_state_shares": {"Si": 0.01, "O": 0.78, "Hf": 0.02, "Bi": 0.17, "La": 0.03}, "lowest_empty_state_shares": {"Si": 0.01, "O": 0.47, "Hf": 0.04, "Bi": 0.42, "La": 0.06}, "threshold_shift_V": -1.048, "largest_force_left_eV_per_angstrom": 0.638, "dopants": {"Bi": {"effective_coordination_number": 3.43, "oxygen_bond_angstrom": 2.158, "share_of_its_oxygens_on_Si": 0.4, "share_of_its_oxygens_on_Hf": 0.45}, "La": {"effective_coordination_number": 4.75, "oxygen_bond_angstrom": 2.405, "share_of_its_oxygens_on_Si": 0.11, "share_of_its_oxygens_on_Hf": 0.67}}, "Si_O_Si_bridges": 44, "oxygens_on_one_Si": 8, "O_O_bonds": 0}, "structure_from_the_learned_potentials": {"cell_angstrom": [10.5, 10.5, 29.0], "elements": "Si O Si O O Si Si O Si O O O O Si O Si O O O O Si O Si O O Si Si Si O O O O Si O O Si O O O Si O O O Si O Si O O O O O O O Si Si O O O O O O O Si Si Si O Si O O Si O O O Hf O O O Hf Hf O Hf O O O O O O O O O O Hf O O O Hf O O O Hf O O O O O Hf O O O Hf O Hf O Hf Hf O Hf O O O O O Hf Hf O Hf Hf O O O Hf O Hf Hf O O Hf O O O Hf O Hf Hf Bi O La O O O O Bi O O O Bi O O Bi Bi O Bi O La", "tags": "00001100011011111111101000011110101011010100110101001100111000000000110012211121221212212221111111212211222122122122121112221111221221122122211111111111111111111111", "positions_angstrom": [[4.75, 7.036, 8.36], [2.42, 5.132, 5.614], [0.911, 1.338, 5.878], [9.968, 1.146, 5.11], [8.262, 2.904, 11.155], [7.363, 5.659, 9.017], [4.015, 5.354, 5.991], [6.361, 6.863, 8.57], [9.177, 10.267, 5.542], [10.116, 7.826, 9.438], [9.513, 1.029, 12.494], [8.077, 5.046, 7.712], [2.764, 3.853, 12.132], [4.436, 0.434, 10.752], [6.61, 4.392, 9.637], [9.104, 7.564, 10.681], [3.495, 4.151, 9.693], [9.847, 7.232, 12.094], [4.664, 0.454, 9.14], [1.98, 8.785, 9.366], [2.127, 4.83, 9.015], [4.184, 5.686, 7.6], [2.996, 8.258, 10.514], [8.884, 2.545, 7.824], [4.571, 6.675, 5.203], [6.017, 2.934, 5.966], [1.333, 4.062, 6.207], [9.558, 1.883, 11.109], [3.616, 9.598, 11.177], [9.199, 5.879, 14.359], [2.418, 7.486, 11.805], [9.097, 10.41, 7.182], [1.19, 4.076, 11.684], [2.568, 8.235, 5.222], [3.466, 1.696, 11.022], [8.727, 3.839, 6.851], [0.642, 2.572, 14.273], [6.811, 1.668, 9.559], [7.56, 3.459, 5.762], [10.388, 6.364, 13.355], [10.188, 4.301, 6.214], [5.76, 0.316, 11.686], [1.618, 2.688, 5.372], [0.97, 7.788, 8.575], [1.814, 6.374, 8.536], [9.889, 1.57, 14.014], [4.386, 8.223, 7.299], [0.428, 2.706, 11.336], [6.209, 0.022, 7.218], [9.677, 1.015, 9.708], [0.701, 8.116, 7.04], [10.209, 9.089, 5.022], [1.088, 4.82, 10.254], [3.841, 3.28, 11.041], [6.171, 10.5, 5.588], [0.667, 1.459, 7.478], [8.297, 6.235, 10.199], [5.442, 3.205, 11.413], [4.161, 7.35, 9.824], [5.818, 1.536, 5.127], [7.659, 10.104, 5.012], [1.819, 3.884, 7.729], [4.148, 8.184, 5.676], [5.887, 1.155, 8.328], [1.2, 8.951, 5.736], [4.926, 4.071, 5.574], [9.696, 1.158, 8.068], [5.078, 9.391, 5.087], [0.54, 4.984, 12.818], [6.797, 3.028, 10.465], [1.77, 10.483, 5.748], [5.759, 2.565, 7.537], [3.991, 4.172, 20.136], [4.191, 2.428, 23.563], [0.19, 9.432, 21.975], [6.524, 4.116, 20.27], [4.9, 3.809, 15.385], [5.2, 9.389, 19.957], [6.857, 7.678, 22.46], [8.663, 2.585, 14.526], [4.193, 5.927, 23.562], [3.048, 0.679, 23.985], [8.899, 2.416, 18.327], [5.49, 7.677, 23.933], [1.273, 4.174, 20.272], [0.193, 5.93, 21.975], [5.441, 9.431, 21.977], [7.632, 4.24, 16.474], [0.238, 4.178, 23.93], [7.967, 2.428, 22.172], [7.969, 5.929, 22.17], [2.445, 4.164, 18.529], [6.579, 7.638, 20.302], [6.39, 2.374, 18.222], [3.673, 2.538, 18.345], [5.074, 5.852, 19.897], [0.962, 7.204, 14.253], [9.278, 0.598, 20.038], [8.297, 4.179, 23.983], [10.349, 5.951, 19.853], [5.438, 2.43, 21.976], [3.049, 7.679, 23.984], [6.743, 7.756, 16.461], [4.006, 7.714, 19.971], [0.188, 2.427, 21.972], [9.442, 2.427, 23.56], [3.046, 4.179, 23.988], [10.096, 0.242, 14.895], [5.488, 4.177, 23.932], [9.445, 9.428, 23.563], [1.116, 2.414, 18.308], [9.442, 5.927, 23.56], [0.241, 0.68, 23.932], [7.789, 4.173, 18.605], [1.606, 4.179, 22.459], [2.719, 9.429, 22.173], [2.416, 0.849, 18.32], [5.441, 5.928, 21.975], [8.902, 5.95, 18.271], [1.312, 7.69, 20.332], [1.199, 6.015, 18.341], [8.299, 0.68, 23.987], [4.193, 9.429, 23.562], [6.856, 0.679, 22.462], [6.394, 9.445, 18.402], [10.478, 9.412, 19.82], [7.736, 7.645, 18.586], [1.295, 0.7, 20.284], [2.716, 2.429, 22.174], [2.72, 5.928, 22.173], [5.098, 2.415, 19.799], [5.489, 0.68, 23.934], [1.605, 0.678, 22.458], [2.508, 7.58, 18.581], [2.193, 4.123, 16.473], [7.968, 9.429, 22.179], [1.607, 7.678, 22.459], [6.517, 0.704, 20.314], [8.298, 7.676, 23.986], [0.24, 7.68, 23.931], [6.855, 4.178, 22.459], [6.361, 5.859, 18.354], [7.803, 0.635, 18.594], [10.352, 2.401, 19.87], [9.659, 4.239, 15.634], [9.272, 7.701, 20.06], [5.11, 5.882, 16.237], [9.258, 4.198, 20.069], [2.884, 0.865, 16.378], [1.47, 9.4, 18.35], [7.19, 9.732, 14.06], [2.444, 8.538, 13.653], [8.988, 9.333, 18.206], [3.834, 8.277, 17.243], [8.137, 8.822, 10.969], [8.708, 9.324, 15.567], [4.008, 0.431, 19.581], [7.617, 0.399, 16.517], [5.255, 9.26, 16.075], [2.785, 2.666, 15.137], [4.285, 7.843, 14.524], [6.481, 8.92, 12.289], [3.739, 5.801, 18.224], [6.573, 2.35, 15.66]]}, "structure_after_r2SCAN": {"cell_angstrom": [10.5, 10.5, 29.0], "elements": "Si O Si O O Si Si O Si O O O O Si O Si O O O O Si O Si O O Si Si Si O O O O Si O O Si O O O Si O O O Si O Si O O O O O O O Si Si O O O O O O O Si Si Si O Si O O Si O O O Hf O O O Hf Hf O Hf O O O O O O O O O O Hf O O O Hf O O O Hf O O O O O Hf O O O Hf O Hf O Hf Hf O Hf O O O O O Hf Hf O Hf Hf O O O Hf O Hf Hf O O Hf O O O Hf O Hf Hf Bi O La O O O O Bi O O O Bi O O Bi Bi O Bi O La", "tags": "00001100011011111111101000011110101011010100110101001100111000000000110012211121221212212221111111212211222122122122121112221111221221122122211111111111111111111111", "positions_angstrom": [[4.75, 7.036, 8.36], [2.42, 5.132, 5.614], [0.911, 1.338, 5.878], [9.968, 1.146, 5.11], [8.188, 2.781, 11.224], [7.34, 5.629, 9.01], [4.015, 5.354, 5.991], [6.361, 6.863, 8.57], [9.177, 10.267, 5.542], [10.129, 7.778, 9.446], [9.43, 0.671, 12.304], [8.077, 5.046, 7.712], [2.628, 3.806, 12.129], [4.328, 0.437, 10.7], [6.613, 4.352, 9.644], [9.066, 7.528, 10.638], [3.442, 4.187, 9.728], [9.689, 7.162, 12.098], [4.614, 0.49, 9.097], [1.978, 8.802, 9.324], [2.064, 4.811, 9.041], [4.184, 5.686, 7.6], [2.93, 8.234, 10.516], [8.884, 2.545, 7.824], [4.571, 6.675, 5.203], [6.017, 2.934, 5.966], [1.333, 4.062, 6.207], [9.477, 1.734, 11.085], [3.548, 9.589, 11.154], [8.757, 5.645, 14.156], [2.287, 7.42, 11.734], [9.097, 10.41, 7.182], [1.047, 3.958, 11.66], [2.568, 8.235, 5.222], [3.362, 1.696, 10.98], [8.727, 3.839, 6.851], [0.652, 1.948, 14.004], [6.813, 1.64, 9.55], [7.56, 3.459, 5.762], [10.048, 6.138, 13.308], [10.188, 4.301, 6.214], [5.674, 0.324, 11.609], [1.618, 2.688, 5.372], [0.97, 7.788, 8.575], [1.787, 6.357, 8.577], [9.795, 1.108, 13.862], [4.386, 8.223, 7.299], [0.341, 2.56, 11.313], [6.209, 0.022, 7.218], [9.616, 0.933, 9.664], [0.701, 8.116, 7.04], [10.209, 9.089, 5.022], [0.969, 4.708, 10.225], [3.752, 3.273, 11.055], [6.171, 10.5, 5.588], [0.667, 1.459, 7.478], [8.278, 6.186, 10.181], [5.369, 3.172, 11.376], [4.137, 7.364, 9.814], [5.818, 1.536, 5.127], [7.659, 10.104, 5.012], [1.819, 3.884, 7.729], [4.148, 8.184, 5.676], [5.887, 1.155, 8.328], [1.2, 8.951, 5.736], [4.926, 4.071, 5.574], [9.696, 1.158, 8.068], [5.078, 9.391, 5.087], [0.274, 4.796, 12.77], [6.756, 2.984, 10.475], [1.77, 10.483, 5.748], [5.759, 2.565, 7.537], [3.352, 3.425, 19.483], [3.486, 1.635, 23.004], [-0.514, 8.639, 21.415], [5.87, 3.348, 19.75], [4.776, 2.991, 14.54], [4.478, 8.58, 19.342], [6.152, 6.885, 21.901], [8.64, 2.204, 14.254], [3.489, 5.134, 23.003], [2.343, -0.114, 23.426], [8.386, 1.683, 17.767], [4.785, 6.884, 23.373], [0.639, 3.388, 19.7], [-0.512, 5.137, 21.415], [4.737, 8.638, 21.417], [7.101, 3.562, 15.947], [-0.467, 3.385, 23.37], [7.262, 1.635, 21.612], [7.265, 5.136, 21.61], [1.953, 3.393, 17.952], [5.89, 6.854, 19.698], [5.861, 1.645, 17.734], [3.143, 1.683, 17.757], [4.47, 5.119, 19.344], [0.554, 6.933, 14.306], [8.66, -0.16, 19.5], [7.593, 3.386, 23.423], [9.759, 5.145, 19.278], [4.734, 1.636, 21.417], [2.345, 6.886, 23.425], [6.234, 7.02, 16.019], [3.298, 6.862, 19.668], [-0.517, 1.634, 21.412], [8.738, 1.634, 23.0], [2.342, 3.386, 23.428], [9.79, -0.234, 14.74], [4.784, 3.384, 23.373], [8.741, 8.634, 23.004], [0.631, 1.676, 17.724], [8.737, 5.134, 23.0], [-0.464, -0.114, 23.372], [7.145, 3.352, 18.098], [0.901, 3.386, 21.899], [2.015, 8.636, 21.613], [1.872, 0.012, 17.859], [4.737, 5.135, 21.416], [8.4, 5.154, 17.6], [0.631, 6.88, 19.767], [0.663, 5.191, 17.78], [7.595, -0.113, 23.428], [3.488, 8.636, 23.002], [6.151, -0.114, 21.902], [5.919, 8.725, 17.938], [9.812, 8.632, 19.247], [7.118, 6.85, 18.018], [0.642, -0.078, 19.692], [2.012, 1.636, 21.614], [2.015, 5.134, 21.613], [4.494, 1.614, 19.268], [4.785, -0.113, 23.374], [0.901, -0.115, 21.898], [1.923, 6.841, 18.175], [2.316, 3.405, 15.909], [7.263, 8.636, 21.619], [0.903, 6.885, 21.899], [5.878, -0.043, 19.768], [7.594, 6.883, 23.427], [-0.465, 6.887, 23.371], [6.15, 3.385, 21.899], [5.823, 5.058, 17.826], [7.198, -0.036, 18.12], [9.802, 1.658, 19.28], [9.113, 4.029, 15.533], [8.617, 6.886, 19.464], [4.596, 4.892, 15.636], [8.614, 3.447, 19.52], [2.318, -0.138, 15.904], [0.814, 8.588, 17.82], [6.918, 9.466, 13.688], [2.056, 8.244, 13.734], [8.444, 8.569, 17.607], [3.446, 8.171, 17.507], [8.1, 8.806, 10.801], [8.375, 8.773, 15.216], [3.363, -0.238, 19.285], [7.085, -0.264, 16.072], [4.824, 8.599, 15.888], [2.655, 1.709, 14.753], [3.589, 7.137, 14.666], [6.312, 8.799, 11.882], [3.199, 5.229, 17.646], [6.451, 1.569, 14.7]]}, "run_times": ["melt and quench of 2 cells with the learned potential PET-MAD, 64 runs (164 atoms): 2,636 to 8,797 s each on 4 vCPUs (AMD EPYC, Intel Xeon).", "r²SCAN relaxation, 127 runs (164 atoms): 116 to 1,249 s each on 16 vCPUs (AMD EPYC, Intel Xeon).", "HSE06 single point, 4 runs (164 atoms): 659 to 1,110 s each on 16 vCPUs (Intel Xeon)."]}